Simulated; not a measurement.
{"formula": "Ca(SCN)2", "space_group": "C2/c", "property": "point defect", "of": {"defect": "interstitial N"}, "method": {"name": "HSE06 supercell at one k-point, with the atoms held where r²SCAN left them after a search in PBEsol, and corrected for its size", "program": "VASP 6.6.1, with our DFT code for the band gap and the permittivities, and pydefect 0.10.1 for the correction"}, "notes": ["Charges from +3 to −3 were calculated, in a supercell of 56 atoms whose images lie 10.1 Å apart. There, at one mean-value k-point, away from Γ, VASP relaxed 25 defect structures with PBEsol, and then, with r²SCAN, the best at each charge that the defect held. A relaxation stops, often at its first step in the second functional, once it is predicted to gain under 4 meV more in the first or 8 meV in the second, and that gain is counted. One that runs out of steps may have up to 50 meV left. The size correction (after Kumagai and Oba) uses a static permittivity of 5.7 to 8.6 by axis.", "VASP then ran HSE06 on six of the defect's structures and on the perfect cell, with the atoms held. Those are the states that were stable in r²SCAN or might become so, and the hybrid hasn't tested any other charge. The valence-band top is the perfect cell's highest level, moved by r²SCAN's step from its k-point to the true top, and the gap of 4.6 eV is HSE06's by our DFT code.", "Each charge's spin was chosen at a k-point that splits degenerate levels, and in PBEsol unless another came close there, so a higher one may be the true one. Only its likeliest places were calculated, so a lower one may have been missed. Only the nearest neighbours are listed, so longer bonds may be left out.", "The remaining notes are on the crystal's structure and ground state.", "The gap in r²SCAN is typically 20 to 30% too narrow, by our tests."], "caution": "Some of these results are doubtful; see the notes after them.", "values": {"host_band_gap_eV": 4.6, "stable_charges": [1, 0, -1, -2, -3], "transition_levels": [{"charges": "+1/0", "above_valence_band_eV": 1.43, "below_conduction_band_eV": 3.16}, {"charges": "0/-1", "above_valence_band_eV": 2.34, "below_conduction_band_eV": 2.26}, {"charges": "-1/-2", "above_valence_band_eV": 2.68, "below_conduction_band_eV": 1.91}, {"charges": "-2/-3", "above_valence_band_eV": 3.84, "below_conduction_band_eV": 0.76}]}, "structure": {"cell": {"a": 9.754, "b": 6.404, "c": 7.761, "beta": 90.29}, "sites": [["Ca", "4e", 0, 0.0883, 0.25], ["C", "8f", 0.1162, 0.3599, 0.8979], ["N", "8f", 0.0566, 0.2128, 0.95], ["S", "8f", 0.2006, 0.4426, 0.3233]], "relaxed_in": "r²SCAN", "starting_structure": "a measured one from the Crystallography Open Database"}, "ground_state": {"method": "r²SCAN", "program": "our DFT code", "energy_above_hull_meV_per_atom": 193, "magnetic_order": "none"}, "notes_on_the_results": {"notes": ["As the Fermi level rises through the gap, the defect's charge goes from +1 to 0, then −1, then −2, then −3. (+1/0) lies 1.43 eV above the valence-band top and 3.16 eV below the conduction-band bottom. (0/−1) lies 2.34 eV above the valence-band top and 2.26 eV below the conduction-band bottom. (−1/−2) lies 2.68 eV above the valence-band top and 1.91 eV below the conduction-band bottom. (−2/−3) lies 3.84 eV above the valence-band top and 0.76 eV below the conduction-band bottom.", "Counting from the valence-band top, the study from r²SCAN's energies, in the same gap, has (+1/0) at 1.20 eV; (0/−1) at 2.29 eV; (−1/−2) at 2.55 eV; (−2/−3) at 3.86 eV.", "At a charge of −3, it has 1 C at 1.20 Å, and one S atom has moved 1.4 Å away from it. At a charge of −2, with one unpaired electron and 59% of the atoms' spin on one S, it has 1 C at 1.21 Å, and one S atom has moved 1.3 Å away from it. At a charge of −1, it has 1 C at 1.19 Å and 1 N at 1.24 Å, and one S atom has moved 0.8 Å away from it. At a charge of 0, with one unpaired electron and 54% of the atoms' spin on one N, it has 1 C at 1.19 Å and 1 N at 1.23 Å, and one S atom has moved 0.8 Å away from it. At a charge of +1, it has 2 S at 1.66 to 1.70 Å, and 2 S atoms have moved 0.8 to 0.9 Å off their sites.", "At a charge of −3, HSE06 leaves a force of 0.9 eV/Å, net of any in the perfect cell, on an atom, so that state might gain up to some tenths of an eV by relaxing.", "In the study in r²SCAN, the last electron at a charge of −3 is bound hardly more deeply, if at all, than one that traps itself in the perfect crystal, which gains 0.67 eV with its self-interaction avoided. So it may belong or pass to the host, and that charge may not be stable. HSE06 often makes so wide a gap too narrow, by a few tenths of an eV or, in the widest, by over 2 eV, so levels may lie further from one edge or both than is given, and one just inside the true gap may be missed."], "on_the_method": {"known_error": "This sort of defect wasn't checked systematically, but donors' levels deeper than 0.1 eV were 0.3 eV from measured ones on average, and anion vacancies' 0.5 eV."}}, "run_times": {"this_property": ["Our DFT code, r²SCAN single point (14 atoms, 48 k-points): 9 s on 4 vCPUs (Intel Xeon Platinum 8488C).", "Our DFT code, HSE06 single point with band energies (14 atoms, 24 k-points, bands at 7 k-points): 73 s on 16 vCPUs (AMD EPYC).", "Our DFT code, r²SCAN single point with band energies (14 atoms, 75 k-points, bands at 4 k-points): 12 s on 4 vCPUs (AMD EPYC).", "Our DFT code, r²SCAN DFPT Γ-point phonons, permittivity and Born charges with their ground state (14 atoms, 48 k-points, further k-points of its own for the field's response): 26 s on 16 vCPUs (AMD EPYC).", "pydefect, finite-size charge corrections, 35 runs: 2 to 4 s each on 4 vCPUs, summing to 86 s.", "Its runs, timed or not, include those on the perfect crystal, and the semilocal search for the defect's structures."]}}